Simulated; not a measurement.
{"formula": "Ti2Ga", "space_group": "P6_3/mmc", "property": "relaxed structure and ground state", "method": {"name": "LAK", "program": "VASP 6.6.1", "in_general": "The crystal is relaxed with density functional theory in VASP, a plane-wave PAW code, using LAK, a meta-GGA functional, with spin. DFT starts from a learned potential's guess (PET-MAD or PET-OMat) where that lies near the starting structure, and from the starting structure too where the guess goes far. A few collinear magnetic orders are tried wherever a moment survives, and the relaxation keeps the starting symmetry unless such an order lowers it. All this is at 0 K, for perfectly ordered crystals, without zero-point energy, spin–orbit coupling, a Hubbard U or long-range dispersion forces. VASP gives the energies, forces and stresses, and our own optimiser moves the atoms and the cell, with the stress corrected for the finite cutoff."}, "caution": "Some of these results are doubtful; see the notes after them.", "structure": {"cell": {"a": 4.574, "c": 5.575}, "sites": [["Ti", "2a", 0, 0, 0], ["Ti", "2c", "1/3", "2/3", 0.25], ["Ga", "2d", "1/3", "2/3", 0.75]], "relaxed_in": "LAK", "starting_structure": "a measured one from the Crystallography Open Database", "before_relaxation": {"space_group": "P6_3/mmc", "cell": {"a": 4.51, "c": 5.5}, "sites": [["Ti", "2a", 0, 0, 0], ["Ti", "2c", "1/3", "2/3", 0.25], ["Ga", "2d", "1/3", "2/3", 0.75]]}}, "values": {"volume_Å3_per_atom": 16.84, "density_g_per_cm3": 5.44, "formation_energy_eV_per_atom": -0.442, "band_gap_eV": 0.0, "magnetic_order": "ferromagnetic", "net_spin_moment_μB_per_formula_unit": 0.73, "largest_atomic_spin_moment_μB": 1.25}, "measured": ["Measured at an unlisted temperature: a = 4.510 Å and c = 5.500 Å (Poroshkovaya Metallurgiya, page 90, 1983; COD 1522382). The relaxed volume is 4.3% larger."], "notes_on_the_results": {"notes": ["Relaxed Ti₂Ga: space group P6_3/mmc, 6 atoms in the primitive cell, 16.84 Å³ per atom, 5.44 g/cm³", "Neighbours: Ti1 has 8 Ti (2 at 2.79 and 6 at 2.99 Å) and 6 Ga at 2.99 Å. Ti2 has 5 Ga (3 at 2.64 and 2 at 2.79 Å) and 6 Ti at 2.99 Å. Ga has 11 Ti (3 at 2.64, 2 at 2.79 and 6 at 2.99 Å). The shortest Ga–Ga distance is 3.84 Å.", "Formation energy: −0.442 eV per atom, from ω-Ti (space group P6/mmm, ferrimagnetic in LAK, unlike the real metal; LAK puts this form 16 meV per atom lower than hcp Ti) and α-Ga (space group Cmce).", "Magnetism: ferromagnetic, with a net moment of 0.73 μB per formula unit (μ₀M = 0.168 T). The moments within atomic spheres, whose radii are about 0.4 of each atom's shortest bond and so grow with it, are Ti1 1.25 and −0.49; Ti2 0.17 μB. The opposed moments on Ti are too small to count in the order's name, and over 0.5 μB they would make it ferrimagnetic.", "This is the lowest state found from ten collinear starts. On the structure relaxed from parallel spins, rougher runs with fewer k-points give the states these energies in meV per magnetic atom, by the share of pairs that are opposed: parallel (0.4 to 1.1 μB on only half of the Ti), −111; all of Ti1–Ti1 at 2.76 Å and none at 4.57 Å (0.8 μB on only half of the Ti), −65; all of Ti1–Ti1 at 2.76 Å and 2/3 at 4.57 Å (0.7 μB on only half of the Ti), −43; parallel (0.4 μB on Ti), 0. With each relaxed and with the full k-points, the best other state lies 67 meV per magnetic atom higher. The list leaves out further states, from +12.7 up. The atoms that count as magnetic here are 1/4 of the Ti.", "This order shifts atoms by up to 0.10 Å, which is averaged out in the structure above.", "Band gap (LAK): none, so it is a metal. The density of states at the Fermi level, averaged over about 0.1 eV, is 0.61 per eV per atom. Its spin polarisation is 23%, in favour of the majority spin."]}, "run_times": {"this_calculation": ["VASP, LAK single point, 13 runs: from 1.9 min (6 atoms, 294 k-points, light settings) to 37 min (12 atoms, 144 k-points, spin-polarised, light settings) on 4 vCPUs, summing to 3.0 h.", "VASP, LAK single point, 3 runs (spin-polarised): from 4.2 min (6 atoms, 567 k-points) to 14 min (12 atoms, 224 k-points) on 16 vCPUs (AMD EPYC), summing to 23 min.", "The learned potential PET-OMat, finite-difference Hessian to precondition DFT's relaxation, 4 runs: from 7 s (6 atoms) to 8 s (12 atoms) on 4 vCPUs (Intel Xeon), summing to 30 s.", "VASP, LAK relaxation, 4 runs (spin-polarised): from 7.3 min (6 atoms, 294 k-points, 4 steps) to 26 min (12 atoms, 108 k-points, 7 steps) on 16 vCPUs, summing to 61 min.", "VASP, LAK single point with band energies (6 atoms, 525 k-points, bands at 131 k-points, spin-polarised): 8.9 min on 16 vCPUs (AMD EPYC).", "Together these used 37 vCPU-hours."]}}